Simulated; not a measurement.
{"formula": "CrNiIr6", "space_group": "P4/mmm", "property": "electric field gradients and quadrupole couplings", "method": {"name": "r²SCAN", "program": "our DFT code", "known_error": "These runs use our DFT code's usual PAW data, as the ground state did."}, "notes": ["The gradients are for atoms at rest. Vzz is the tensor's principal value of largest size. A coupling is the size of eQVzz/h, for the isotope's tabulated quadrupole moment Q (Stone, IAEA, INDC(NDS)-0833, 2021). A site's number counts its element's sites in the structure's order.", "Spin–orbit coupling is left out, which can move the gradients at and beside Ir. In our tests it moved some heavy elements' by next to nothing, and Bi's in Bi₂Se₃ by over half.", "The gradients are those of the magnetic state, whose order, uneven filling of the orbitals or slight distortion can give a site a gradient or an asymmetry that the structure's symmetry forbids. Where it makes a site's atoms differ, the largest is given. An NQR line leaves out the hyperfine field of that order, which would split it.", "The remaining notes are on the crystal's structure and ground state.", "r²SCAN puts the magnetic metals Cr, Fe and Co too low in energy beside many of their compounds, so one that has been made can seem unstable, most of all where that element is among its competing phases.", "r²SCAN can give a metal moments that are too large, or that the real one lacks, and can choose the wrong order."], "caution": "Some of these results are doubtful; see the notes after them.", "structure": {"cell": {"a": 5.368, "c": 3.787}, "sites": [["Cr", "1a", 0, 0, 0], ["Ni", "1c", 0.5, 0.5, 0], ["Ir", "2f", 0, 0.5, 0], ["Ir", "4k", 0.2506, 0.2506, 0.5]], "relaxed_in": "r²SCAN", "starting_structure": "a calculated one from the Alexandria database"}, "values": {"sites": {"Cr": {"Vzz_1e21_V_per_m2": 0.01}, "Ni": {"Vzz_1e21_V_per_m2": -0.86, "asymmetry": 0.0, "isotope": "61Ni", "quadrupole_coupling_size_MHz": 3.38, "highest_NQR_line_MHz": 1.69}, "Ir1": {"Vzz_1e21_V_per_m2": -7.27, "asymmetry": 0.63, "Vzz_axis": "along c", "isotope": "191Ir", "quadrupole_coupling_size_MHz": 144, "highest_NQR_line_MHz": 76.3}, "Ir2": {"Vzz_1e21_V_per_m2": -6.86, "asymmetry": 0.18, "Vzz_axis": "at right angles to c", "isotope": "191Ir", "quadrupole_coupling_size_MHz": 135, "highest_NQR_line_MHz": 68.1}}}, "ground_state": {"method": "r²SCAN", "program": "our DFT code", "energy_above_hull_meV_per_atom": 40, "magnetic_order": "ferrimagnetic"}, "notes_on_the_results": {"notes": ["By Löwdin's projections in our DFT code, Ir1's d orbitals hold 7.89 electrons, and dxy + dx²−y² − (dxz + dyz)/2 − dz² is +0.07, with z along the axis of Vzz; Ir2's d orbitals hold 7.90 electrons, and dxy + dx²−y² − (dxz + dyz)/2 − dz² is +0.07, with z along the axis of Vzz. These counts move charge from anions to cations, so they compare only between sites with like neighbours, and to about 0.03 electron. A positive imbalance makes Vzz more positive, but uneven p orbitals, which aren't counted, often outweigh it.", "The gradient at Ir1 and Ir2 is less sure than the known error says.", "The gradient at Ni is less sure than the known error says. In our repeats of gradients over 0.3 × 10²¹ V/m² that passed our other checks, our DFT code's and VASP's sizes differed by over a quarter at 17 of 48 sites of Ni, against 4% of the sites of most other elements.", "At Cr and Ni, a coarser mesh of k-points may change the gradient by up to a quarter, or by 0.04 × 10²¹ V/m² where it is small.", "At Cr the asymmetry comes out as 0.00, and 53Cr's coupling and highest NQR line as 0.026 and 0.013 MHz. Only Vzz is given as a value, and it shows only that the gradient is near zero, since in a metal so small a one may be mostly the k-mesh's noise."]}, "run_times": {"this_property": ["Our DFT code, r²SCAN single point with electric field gradients, 3 runs (8 atoms, 3,564 k-points, spin-polarised): 39 to 56 s each on 16 vCPUs (Intel Xeon), summing to 2.3 min.", "Our DFT code, r²SCAN search for the lowest filling of the orbitals with electric field gradients (8 atoms, 3,564 k-points, spin-polarised): 3.3 min on 16 vCPUs (Intel Xeon).", "Our DFT code, r²SCAN single point with electric field gradients on a coarser k-mesh as a check, 3 runs (8 atoms, 1,764 k-points, spin-polarised): 86 s to 1.7 min each on 4 vCPUs (Intel Xeon), summing to 4.8 min.", "Our DFT code, r²SCAN search for the lowest filling of the orbitals with electric field gradients on a coarser k-mesh as a check (8 atoms, 1,764 k-points, spin-polarised): 3.5 min on 4 vCPUs (Intel Xeon).", "Our DFT code, r²SCAN single point (8 atoms, 784 k-points, spin-polarised): 71 s on 4 vCPUs (AMD EPYC).", "Together these used 2.1 vCPU-hours."]}}